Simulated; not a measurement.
{"material": "amorphous SiO₂/largely crystalline HfO₂ with an oxide layer of 50% Mg and 50% Nb", "family": "dipole layers between amorphous silica and largely crystalline hafnia", "design": {"dopant": "Nb", "codopant": "Mg", "share": 50}, "added_cations_1e14_per_cm2": {"Mg": 3.63, "Nb": 3.63}, "method": "Learned potentials made this structure. NEP89 quenched the two films, and PET-MAD relaxed them, and then, with every mass set to 25 u, melted the middle of the stack at 5000 K, held it at 3200 K for 4.5 ps, cooled it to 1400 K in 9 ps and then to 100 K, and relaxed it. r²SCAN at 500 eV (PAW, Γ point, dipole correction) then relaxed it for up to 12 steps, towards 0.12 eV/Å. Atoms tagged 0 stayed where the potentials put them, and those tagged 2 moved as one body. The undoped stacks' and crystalline oxides' values were calculated beforehand in the DFT code, with the same PAW files. A threshold shift is the vacuum step of a blank, which is the same stack with a layer of HfO₂, less this stack's.", "check_against_measurements": "This method missed its check: for six elements, differences between mean shifts were 0.32 V off, where 0.25 was allowed and predicting no change gives 0.44. That supports a large change's direction, and not its size. The other quantities are unchecked. No measured shift was compared for Nb.", "limits": "There is no silicon channel, gate metal or fixed charge, and the layer was put at the interface by hand. The potentials have no explicit long-range electrostatics. PET-MAD's energies favour large dipoles more than r²SCAN's do, so it probably exaggerates differences between layers. The slab's free faces can set its gap. The melt's height is fixed by an assumed volume for each oxide, which the added thickness mostly repeats.", "note": "This is one small glass. Its step scatters from glass to glass by 0.6 to 1.2 V, depending on the layer, so only the mean of many is a prediction. A state's shares are as the DFT code divides it among the atoms, and another division would give other shares.", "zero_of_the_shifts": "The blank only adds HfO₂ to HfO₂, which should shift nothing, yet its vacuum step lies 0.26 ± 0.05 V from that of the stack with no layer, for an unknown cause. So the zero of these shifts is unsure by about that much, and those from the blank were mostly more negative than the measured ones. This layer's mean shift is negative from the blank and positive from the stack with no layer, so the calculation doesn't show which way it moves a threshold.", "threshold_shift_of_all_cells_V": {"mean": -0.062, "standard_error": 0.082, "cells": 128, "mean_from_the_stack_with_no_layer": 0.203}, "r2SCAN": {"vacuum_step_hafnia_less_silica_eV": -1.177, "slab_gap_eV": 3.491, "highest_filled_state_shares": {"O": 0.94, "Si": 0.05, "Hf": 0.0, "Mg": 0.01, "Nb": 0.0}, "lowest_empty_state_shares": {"O": 0.32, "Si": 0.01, "Hf": 0.07, "Mg": 0.01, "Nb": 0.58}, "threshold_shift_V": 0.123, "largest_force_left_eV_per_angstrom": 0.059, "dopants": {"Mg": {"effective_coordination_number": 4.41, "oxygen_bond_angstrom": 2.02, "share_of_its_oxygens_on_Si": 0.44, "share_of_its_oxygens_on_Hf": 0.67}, "Nb": {"effective_coordination_number": 4.48, "oxygen_bond_angstrom": 1.905, "share_of_its_oxygens_on_Si": 0.32, "share_of_its_oxygens_on_Hf": 0.68}}, "Si_O_Si_bridges": 40, "oxygens_on_one_Si": 15, "O_O_bonds": 0}, "structure_from_the_learned_potentials": {"cell_angstrom": [10.5, 10.5, 29.0], "elements": "O Si O O O Si Si Si Si O O Si O O Si O O Si O O O Si O O O O O Si Si Si O O O O O Si O Si O Si O O O Si Si O O O Si Si O O Si O Si O O O O O O Si O O Si O O O O O O Si Hf O O Hf O Hf O Hf O O Hf O Hf O O O O O Hf Hf Hf O O Hf O O O Hf O Hf O Hf O O O O Hf Hf Hf Hf O Hf O O O Hf O O O O O Hf O Hf O O O O Hf O O O O Hf O O O O O Hf O O Mg O O O Nb O Nb Nb O O O O Mg O Nb Mg O O Mg O O O", "tags": "0001011010000111101011011110001101000101110000011001111010000110010101112222112111222211111122212211222211112211122221122121221111122111212222111111111111111111111111", "positions_angstrom": [[9.705, 2.914, 5.286], [5.353, 4.503, 6.697], [2.316, 9.972, 5.811], [7.186, 3.109, 10.761], [0.91, 6.389, 7.626], [0.361, 7.256, 11.173], [0.668, 10.476, 14.172], [0.956, 6.766, 6.027], [4.502, 6.421, 13.982], [6.154, 0.969, 7.892], [7.594, 1.298, 5.724], [10.492, 2.656, 8.436], [0.578, 3.699, 7.341], [7.91, 9.371, 9.358], [3.958, 3.764, 9.227], [1.6, 6.884, 10.202], [2.045, 10.072, 10.174], [9.18, 1.547, 6.062], [3.514, 9.647, 12.192], [6.654, 5.392, 6.317], [10.272, 3.453, 12.476], [1.991, 9.716, 11.743], [1.204, 1.643, 8.814], [7.809, 0.728, 11.469], [1.09, 1.451, 14.696], [6.085, 6.473, 13.812], [8.698, 5.118, 11.08], [7.882, 5.614, 7.323], [3.874, 9.891, 6.347], [2.011, 6.292, 8.812], [0.157, 6.126, 12.293], [7.026, 7.182, 10.547], [5.508, 2.968, 6.18], [2.748, 3.585, 13.11], [10.183, 0.298, 5.713], [0.75, 9.684, 6.276], [4.953, 0.424, 5.644], [8.076, 7.701, 9.521], [9.308, 1.839, 7.661], [4.027, 4.216, 12.353], [10.04, 0.192, 10.097], [4.208, 3.948, 10.803], [0.666, 5.363, 5.204], [6.073, 1.426, 6.326], [3.725, 6.947, 6.51], [9.153, 5.271, 6.478], [5.13, 4.514, 8.318], [2.543, 4.655, 9.013], [9.603, 4.871, 12.435], [10.303, 4.247, 6.019], [4.221, 5.457, 6.052], [9.706, 3.267, 9.682], [0.911, 0.116, 9.199], [6.087, 9.19, 12.553], [8.276, 4.023, 9.979], [3.804, 10.355, 7.911], [7.63, 2.29, 14.047], [2.442, 7.147, 5.574], [4.506, 8.368, 6.272], [0.769, 9.697, 7.909], [0.193, 8.203, 5.81], [5.048, 10.106, 11.854], [5.206, 10.274, 10.21], [7.91, 7.113, 7.973], [4.909, 0.551, 8.861], [0.971, 8.5, 12.005], [7.689, 4.542, 8.544], [4.168, 2.115, 9.067], [3.37, 6.848, 8.106], [1.194, 0.373, 12.601], [9.618, 7.646, 10.192], [8.496, 10.474, 10.319], [0.908, 6.597, 23.357], [0.899, 2.595, 21.789], [0.907, 5.12, 21.974], [4.406, 1.343, 23.37], [7.29, 7.803, 16.371], [7.616, 6.053, 15.091], [2.657, 5.446, 23.79], [9.42, 0.141, 18.274], [3.015, 3.1, 16.094], [6.739, 7.004, 18.956], [6.155, 4.006, 22.263], [6.158, 0.195, 23.796], [0.904, 1.34, 23.369], [7.904, 10.374, 21.975], [6.261, 3.574, 20.13], [4.314, 1.311, 18.809], [10.4, 6.558, 18.705], [3.878, 5.828, 12.602], [0.348, 5.446, 16.989], [4.412, 3.047, 19.626], [7.906, 6.596, 23.36], [4.402, 7.844, 21.782], [0.906, 10.375, 21.968], [7.676, 2.291, 16.154], [2.654, 2.637, 23.744], [7.901, 2.596, 21.784], [2.583, 3.598, 20.156], [1.364, 7.69, 19.593], [6.158, 7.886, 23.737], [7.905, 1.345, 23.368], [4.407, 10.371, 21.981], [2.656, 4.004, 22.268], [1.744, 6.408, 16.018], [1.746, 8.674, 17.86], [9.702, 1.372, 19.812], [3.753, 9.991, 16.705], [6.155, 9.258, 22.265], [9.655, 9.261, 22.254], [2.762, 8.279, 15.995], [1.051, 2.373, 16.456], [9.485, 8.938, 19.428], [4.406, 6.591, 23.365], [2.649, 7.889, 23.735], [9.648, 2.64, 23.746], [7.901, 7.846, 21.775], [0.753, 2.721, 19.712], [1.489, 9.322, 14.876], [9.657, 5.451, 23.788], [4.405, 5.12, 21.974], [6.642, 4.333, 15.74], [9.656, 7.891, 23.725], [2.951, 10.3, 18.512], [4.402, 2.592, 21.784], [2.654, 9.257, 22.26], [4.37, 7.271, 17.122], [7.096, 0.125, 15.796], [9.634, 3.859, 20.147], [8.115, 3.424, 17.753], [8.533, 7.486, 18.119], [9.657, 0.196, 23.785], [6.156, 5.445, 23.788], [2.376, 9.384, 20.2], [5.663, 2.122, 16.546], [8.025, 2.695, 19.547], [2.651, 0.194, 23.788], [8.995, 6.039, 16.653], [7.905, 5.123, 21.972], [0.908, 7.845, 21.771], [6.153, 2.637, 23.739], [9.654, 4.008, 22.269], [4.872, 9.204, 18.964], [9.342, 9.065, 16.873], [5.606, 0.241, 17.316], [4.149, 5.24, 15.089], [9.642, 1.499, 16.657], [5.458, 3.681, 12.993], [4.832, 7.37, 18.837], [7.552, 0.874, 18.382], [8.229, 9.221, 15.279], [6.696, 2.324, 12.466], [9.585, 10.206, 14.281], [4.611, 4.364, 18.06], [1.375, 1.171, 18.276], [0.507, 4.043, 15.494], [1.232, 2.415, 12.923], [0.86, 3.784, 18.017], [4.789, 3.808, 16.323], [2.248, 4.704, 14.753], [8.218, 7.851, 13.981], [8.677, 5.156, 13.732], [6.946, 7.551, 12.4], [3.81, 7.771, 14.405], [3.083, 6.732, 19.528], [5.24, 1.147, 12.409]]}, "structure_after_r2SCAN": {"cell_angstrom": [10.5, 10.5, 29.0], "elements": "O Si O O O Si Si Si Si O O Si O O Si O O Si O O O Si O O O O O Si Si Si O O O O O Si O Si O Si O O O Si Si O O O Si Si O O Si O Si O O O O O O Si O O Si O O O O O O Si Hf O O Hf O Hf O Hf O O Hf O Hf O O O O O Hf Hf Hf O O Hf O O O Hf O Hf O Hf O O O O Hf Hf Hf Hf O Hf O O O Hf O O O O O Hf O Hf O O O O Hf O O O O Hf O O O O O Hf O O Mg O O O Nb O Nb Nb O O O O Mg O Nb Mg O O Mg O O O", "tags": "0001011010000111101011011110001101000101110000011001111010000110010101112222112111222211111122212211222211112211122221122121221111122111212222111111111111111111111111", "positions_angstrom": [[9.705, 2.914, 5.286], [5.353, 4.503, 6.697], [2.316, 9.972, 5.811], [7.182, 3.078, 10.714], [0.91, 6.389, 7.626], [0.378, 7.292, 11.162], [0.772, 10.591, 14.175], [0.956, 6.766, 6.027], [4.615, 6.537, 13.953], [6.154, 0.969, 7.892], [7.594, 1.298, 5.724], [10.492, 2.656, 8.436], [0.578, 3.699, 7.341], [7.912, 9.375, 9.371], [3.96, 3.769, 9.227], [1.61, 6.924, 10.185], [2.071, 10.092, 10.168], [9.18, 1.547, 6.062], [3.545, 9.637, 12.177], [6.654, 5.392, 6.317], [10.328, 3.471, 12.474], [2.022, 9.742, 11.739], [1.204, 1.643, 8.814], [7.848, 0.734, 11.492], [1.199, 1.571, 14.685], [6.199, 6.558, 13.824], [8.682, 5.091, 11.119], [7.882, 5.614, 7.323], [3.874, 9.891, 6.347], [2.011, 6.292, 8.812], [0.188, 6.143, 12.257], [7.038, 7.164, 10.54], [5.508, 2.968, 6.18], [2.813, 3.732, 13.104], [10.183, 0.298, 5.713], [0.75, 9.684, 6.276], [4.953, 0.424, 5.644], [8.076, 7.704, 9.515], [9.308, 1.839, 7.661], [4.108, 4.317, 12.336], [10.057, 0.174, 10.102], [4.228, 3.994, 10.792], [0.666, 5.363, 5.204], [6.073, 1.426, 6.326], [3.725, 6.947, 6.51], [9.153, 5.271, 6.478], [5.13, 4.514, 8.318], [2.538, 4.657, 9.02], [9.648, 4.883, 12.442], [10.303, 4.247, 6.019], [4.221, 5.457, 6.052], [9.716, 3.287, 9.677], [0.923, 0.115, 9.2], [6.127, 9.19, 12.529], [8.275, 4.023, 9.981], [3.804, 10.355, 7.911], [7.674, 2.365, 14.007], [2.442, 7.147, 5.574], [4.506, 8.368, 6.272], [0.769, 9.697, 7.909], [0.193, 8.203, 5.81], [5.077, 10.113, 11.856], [5.222, 10.293, 10.213], [7.91, 7.113, 7.973], [4.909, 0.551, 8.861], [0.973, 8.546, 11.993], [7.689, 4.542, 8.544], [4.16, 2.117, 9.081], [3.37, 6.848, 8.106], [1.276, 0.44, 12.589], [9.616, 7.654, 10.198], [8.515, 10.463, 10.341], [1.014, 6.883, 23.322], [1.005, 2.881, 21.753], [1.014, 5.406, 21.938], [4.512, 1.629, 23.334], [7.389, 7.949, 16.354], [7.733, 6.162, 15.096], [2.763, 5.733, 23.754], [9.507, 0.355, 18.247], [3.094, 3.242, 16.06], [6.859, 7.238, 18.961], [6.261, 4.293, 22.228], [6.264, 0.481, 23.76], [1.01, 1.626, 23.333], [8.01, 10.66, 21.939], [6.36, 3.825, 20.09], [4.39, 1.543, 18.82], [10.542, 6.791, 18.666], [4.018, 5.938, 12.564], [0.465, 5.644, 16.974], [4.505, 3.285, 19.605], [8.012, 6.882, 23.324], [4.508, 8.13, 21.746], [1.012, 10.661, 21.932], [7.751, 2.443, 16.123], [2.76, 2.923, 23.708], [8.007, 2.883, 21.748], [2.68, 3.85, 20.122], [1.482, 7.942, 19.568], [6.264, 8.172, 23.701], [8.011, 1.631, 23.332], [4.513, 10.658, 21.945], [2.762, 4.291, 22.232], [1.885, 6.585, 16.026], [1.867, 8.893, 17.825], [9.794, 1.613, 19.76], [3.88, 10.181, 16.674], [6.261, 9.544, 22.229], [9.761, 9.547, 22.218], [2.918, 8.447, 15.984], [1.112, 2.558, 16.418], [9.594, 9.161, 19.421], [4.512, 6.877, 23.329], [2.755, 8.175, 23.699], [9.754, 2.927, 23.71], [8.007, 8.132, 21.739], [0.855, 2.955, 19.68], [1.618, 9.443, 14.854], [9.763, 5.738, 23.752], [4.511, 5.406, 21.938], [6.728, 4.455, 15.709], [9.762, 8.178, 23.689], [3.048, 10.535, 18.455], [4.508, 2.879, 21.749], [2.76, 9.544, 22.224], [4.507, 7.478, 17.143], [7.193, 0.263, 15.796], [9.741, 4.103, 20.103], [8.232, 3.61, 17.7], [8.664, 7.682, 18.118], [9.763, 0.483, 23.75], [6.262, 5.731, 23.752], [2.491, 9.65, 20.161], [5.751, 2.263, 16.529], [8.126, 2.937, 19.511], [2.757, 0.481, 23.753], [9.116, 6.229, 16.637], [8.011, 5.41, 21.936], [1.014, 8.132, 21.735], [6.259, 2.924, 23.703], [9.76, 4.295, 22.233], [5.006, 9.449, 18.939], [9.41, 9.246, 16.878], [5.734, 0.4, 17.332], [4.236, 5.373, 15.061], [9.717, 1.675, 16.612], [5.521, 3.734, 12.96], [4.958, 7.612, 18.859], [7.636, 1.087, 18.364], [8.296, 9.34, 15.259], [6.72, 2.333, 12.445], [9.695, 10.309, 14.301], [4.698, 4.551, 18.005], [1.464, 1.388, 18.232], [0.593, 4.233, 15.467], [1.347, 2.502, 12.897], [0.961, 3.984, 17.979], [4.864, 3.938, 16.291], [2.332, 4.866, 14.74], [8.331, 7.955, 13.964], [8.771, 5.214, 13.76], [7.055, 7.589, 12.386], [3.939, 7.892, 14.39], [3.19, 6.981, 19.522], [5.263, 1.147, 12.435]]}, "run_times": ["melt and quench of 2 cells with the learned potential PET-MAD, 64 runs (166 atoms): 3,460 to 5,289 s each on 4 vCPUs (AMD EPYC).", "r²SCAN relaxation, 128 runs (166 atoms): 103 to 1,461 s each on 16 vCPUs (AMD EPYC, Intel Xeon).", "HSE06 single point, 4 runs (166 atoms): 423 to 511 s each on 16 vCPUs (AMD EPYC)."]}